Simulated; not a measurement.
{"formula": "Sr2SnSb2", "space_group": "P4/mbm", "property": "Mössbauer parameters", "of": {"nucleus": "121Sb"}, "method": {"name": "r²SCAN+rVV10", "program": "dft", "known_error": "In our tests its isomer shifts missed 16 measured ones by 0.5 mm/s on average, and its quadrupole couplings missed 83 measured ones of various elements, three of them Sb's, by 10% in the median."}, "notes": ["The parameters are for atoms at rest. Velocities are for the γ ray of 37.13 keV. The coupling is eQVzz, for the ground level's tabulated quadrupole moment Q of −543 mb (Stone, IAEA, INDC(NDS)-0833, 2021).", "The isomer shift is against InSb, from the density at the nucleus by a straight line that is fitted to the measured shifts of 16 sites. In our tests that line put InSb itself at +0.47 mm/s, and not at zero. How well it ranks similar crystals hasn't been tested.", "Spin–orbit coupling is left out, which can move the gradients at and beside Sn and Sb. In our tests it moved some heavy elements' by next to nothing, and Bi's in Bi₂Se₃ by over half."], "structure": {"cell": {"a": 8.274, "c": 4.717}, "sites": [["Sr", "4g", 0.1753, 0.6753, 0], ["Sn", "2b", 0, 0, 0.5], ["Sb", "4h", 0.3724, 0.8724, 0.5]], "relaxed_in": "r²SCAN+rVV10", "starting_structure": "a calculated one from the Alexandria database"}, "values": {"sites": {"Sb": {"isomer_shift_mm_per_s": -0.59, "quadrupole_coupling_mm_per_s": 13.36, "Vzz_1e21_V_per_m2": -30.5, "asymmetry": 0.64, "Vzz_axis": "along c"}}}, "ground_state": {"method": "r²SCAN+rVV10", "program": "dft", "energy_above_hull_meV_per_atom": 110, "magnetic_order": "none"}, "notes_on_the_results": {"notes": ["By Löwdin's projections, Sb's valence shell holds 1.55 s and 3.56 p electrons, of which the p orbital along the axis of Vzz holds 1.40 electrons, and the two across it 1.08 each on average. These counts move charge from anions to cations, so they compare only between sites with like neighbours, and to about 0.03 electron. In our tests such counts followed large changes of a gradient, but not always those of about 10%. In a few test crystals an s electron was worth about −19 mm/s of shift, and a p electron +1."]}, "run_times": {"this_property": ["r²SCAN+rVV10 single point with electric field gradients, 2 runs (10 atoms): 13 s (576 k-points) and 23 s (1,176 k-points) on 16 vCPUs (AMD EPYC).", "r²SCAN+rVV10 single point (10 atoms, 252 k-points): 37 s on 4 vCPUs (AMD EPYC).", "Together these used 12 vCPU-minutes."]}}